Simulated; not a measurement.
{"formula": "La2CoGeO6", "space_group": "P2_1/c", "property": "altermagnetism and spin splitting", "method": {"name": "r²SCAN+U (U = 2.3 eV on Co)", "program": "dft", "known_error": "Its classing of a given order agreed with a second analysis for all 137 antiferromagnets in our tests, so it is as sure as the calculated order and structure."}, "notes": ["In the calculated order, spins are opposed in half of the Co–Co pairs at 5.52 Å and in 3/4 at 5.54 Å. The real crystal's pattern can be another.", "The remaining notes are on the crystal's structure and ground state.", "In our tests on oxides, the gap in r²SCAN with a U missed measured ones by 0.5 eV on average, and was about as often too wide as too narrow.", "r²SCAN+U can choose the wrong magnetic order, or give one to a crystal that really has none."], "values": {"is_altermagnet": false, "largest_spin_moment_within_a_sphere_μB": 2.6, "best_other_order_less_best_altermagnet_meV_per_magnetic_atom": -1.6}, "structure": {"cell": {"a": 5.538, "b": 5.543, "c": 9.548, "beta": 125.14}, "sites": [["La", "4e", 0.2569, 0.0307, 0.7504], ["Co", "2a", 0, 0, 0], ["Ge", "2d", 0.5, 0, 0.5], ["O", "4e", 0.1887, 0.0123, 0.2625], ["O", "4e", 0.2722, 0.7087, 0.0386], ["O", "4e", 0.3344, 0.2307, 0.0404]], "relaxed_in": "r²SCAN+U (U = 2.3 eV on Co)", "starting_structure": "a calculated one from the Alexandria database"}, "ground_state": {"method": "r²SCAN+U", "program": "dft", "energy_above_hull_meV_per_atom": 0, "magnetic_order": "antiferromagnetic"}, "notes_on_the_results": {"notes": ["It isn't an altermagnet, since a translation takes one spin's atoms to the other's, which makes the two spins' bands the same at every k-point. Of the orders that were searched, the best altermagnet lies 1.6 meV per Co higher. That compares the best order of each sort on the structure and k-points of the search's rougher runs, and so leaves out what each gains by relaxing. The two oppose about the same shares of the near pairs of spins, so a list of orders by those shares may show them as one."]}}